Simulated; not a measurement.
{"formula": "GdMnO3", "space_group": "Pnma", "property": "the elastic constants, and the bulk, shear and Young's moduli, in a hybrid", "method": {"name": "small strains in a hybrid, starting from the crystal as relaxed in B3LYP", "program": "dft", "run_in": "B3LYP", "as_run": ["The DFT code strained the relaxed crystal in B3LYP. Its stresses aren't corrected for its coarse k-mesh, since we make no such correction for a magnetic insulator."], "by_quantity": ["bulk modulus: B3LYP, Hill's mean"], "in_general": "The crystal is strained slightly along each independent direction, in the hybrid that relaxed it and its own magnetic order. Each cell's atoms are relaxed on a coarse k-mesh, and r²SCAN's change of stress on a fine one corrects for that, except in a magnetic or correlated insulator, or where a strain nearly closes r²SCAN's gap. The moduli are Hill's means at 0 K. The DFT code relaxes the crystal and each strained cell's atoms, and gives the stresses. Our own scripts combine them and fit the constants."}, "notes": ["The DFT code strained the relaxed crystal in B3LYP. Its stresses aren't corrected for its coarse k-mesh, since we make no such correction for a magnetic insulator."], "values": {"bulk_modulus_in_GPa": 146, "shear_modulus_in_GPa": 73, "Young's_modulus_in_GPa": 189}, "structure": {"cell": {"a": 5.998, "b": 7.431, "c": 5.386}, "sites": [["Gd", "4c", 0.0842, 0.25, 0.4855], ["Mn", "4a", 0, 0, 0], ["O", "4c", 0.4642, 0.25, 0.6073], ["O", "8d", 0.167, 0.551, 0.7075]], "relaxed_in": "B3LYP", "starting_structure": "a measured one from the Crystallography Open Database"}, "notes_on_the_results": {"notes": ["Elastic constants in GPa (atoms relaxed under strains of about 1%, x along a and y in the plane of a and b): C₁₁ = 179, C₁₂ = 127, C₁₃ = 79.9, C₂₂ = 298, C₂₃ = 113, C₃₃ = 250, C₄₄ = 88.6, C₅₅ = 65.3, C₆₆ = 89.0.", "A polycrystal, by Hill's mean: bulk modulus 146 GPa, shear modulus 73.5 GPa, Young's modulus 189 GPa, Poisson's ratio 0.28."]}, "run_times": {"this_calculation": ["B3LYP relaxation in a fixed cell for the elastic constants, 7 runs (20 atoms, 32 k-points, spin-polarised): from 95 s to 3.3 min (both of those: 5 steps) on 16 vCPUs, summing to 18 min."]}}